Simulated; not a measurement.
{"formula": "NiFeSnO4", "space_group": "Imma", "property": "relaxed structure and formation energy", "method": {"name": "r²SCAN+U (U = 2.4 eV on Ni and 2.5 eV on Fe)", "program": "dft", "known_error": "On oxides and halides with a U in our tests, it missed measured formation enthalpies by 0.03 eV per atom and volumes by 1% on average. Its competing phases and elements may have used any of our builds. Put on one zero, their energies agreed within 0.13 meV per atom in nine of ten, but about one magnetic run in fifty ended in another state."}, "notes": ["A learned potential took the relaxation's first steps, and DFT finished it. No distortion of lower symmetry was looked for, except any that an order of spins or orbitals brings, so the crystal may be unstable against one.", "The values with spin–orbit coupling rest on a further run, with no atom moved and the spins started along c. All the others leave it out.", "The hull is built from a list of measured and predicted phases of these elements, in the same method. Most of those were relaxed by a learned potential and then loosely by DFT, which in a few left the potential's cell as it was.", "The energies of the metals with a U, and of O₂, F₂ and Cl₂, each have a shift that is fitted to measured formation enthalpies.", "A label such as O1 counts that element's sites, in the structure's order.", "The formation energy is relative to Ni's fitted energy, Fe's fitted energy, grey Sn and O₂'s fitted energy.", "Our list of phases has no other structure of this formula, so none was compared.", "Its gap is called direct or indirect in the zone of the magnetic cell, which is twice as large as the crystal's primitive cell and folds its bands.", "In our tests on oxides, the gap in r²SCAN with a U missed measured ones by 0.5 eV on average, and was about as often too wide as too narrow.", "r²SCAN+U can choose the wrong magnetic order, or give one to a crystal that really has none."], "caution": "Some of these results are doubtful; see the notes after them.", "values": {"formation_energy_eV_per_atom": -1.608, "energy_above_hull_meV_per_atom": 34, "band_gap_eV": 1.07, "gap_is_direct": false, "least_direct_gap_eV": 1.2, "density_g_per_cm3": 6.05, "volume_Å3_per_atom": 11.65, "magnetic_order": "antiferromagnetic", "kind_of_order_is_decided_in_this_method": true, "net_moment_μB_per_formula_unit": 0.0, "formation_energy_with_spin_orbit_eV_per_atom": -1.604, "band_gap_with_spin_orbit_eV": 1.07, "dimensions_of_bonding": 3, "is_polar": false, "nearest_neighbours_Å": {"Fe–O": 1.98, "Sn–O": 2.04, "Ni–O": 2.08}, "neighbours": {"Ni": "6 O (4 at 2.08 and 2 at 2.11 Å) [NiO₆ octahedron, angles 85 to 95°]", "Fe": "4 O (2 at 1.98 and 2 at 2.10 Å) [FeO₄ tetrahedron, angles 103 to 120°]", "Sn": "6 O (2 at 2.04 and 4 at 2.10 Å) [SnO₆ octahedron, angles 83 to 97°]", "O1": "1 Fe at 1.98 Å, 1 Sn at 2.04 Å and 2 Ni at 2.08 Å", "O2": "2 Sn at 2.10 Å, 1 Fe at 2.10 Å and 1 Ni at 2.11 Å"}, "shortest_distances_of_other_pairs_Å": {"Ni–Ni": 3.03, "Ni–Sn": 3.06, "Sn–Sn": 3.14, "Fe–Sn": 3.41, "Fe–Fe": 3.5, "Ni–Fe": 3.6}, "lowest_mixture_of_other_formulas": [{"formula": "NiFe2O4", "space_group": "Imma", "share_of_atoms": 0.5, "formation_energy_eV_per_atom": -1.598, "structure_is_from": "the Materials Project"}, {"formula": "SnO2", "space_group": "P4_2/mnm", "share_of_atoms": 0.429, "formation_energy_eV_per_atom": -1.968, "structure_is_from": "the Materials Project"}, {"formula": "Ni", "share_of_atoms": 0.071}], "energy_above_that_mixture_meV_per_atom": 34}, "structure": {"cell": {"a": 6.05, "b": 6.284, "c": 8.577}, "sites": [["Ni", "4c", 0.25, 0.25, 0.25], ["Fe", "4e", 0, 0.25, 0.6476], ["Sn", "4a", 0, 0, 0], ["O", "8h", 0, 0.0232, 0.2378], ["O", "8i", 0.229, 0.25, 0.0049]], "relaxed_in": "r²SCAN+U (U = 2.4 eV on Ni and 2.5 eV on Fe)", "before_relaxation": {"source": "a calculated one from the Alexandria database", "space_group": "Imma", "cell": {"a": 6.17, "b": 6.367, "c": 8.632}, "sites": [["Ni", "4c", 0.25, 0.25, 0.25], ["Fe", "4e", 0, 0.25, 0.6427], ["Sn", "4a", 0, 0, 0], ["O", "8h", 0, 0.0249, 0.2383], ["O", "8i", 0.2287, 0.25, 0.0037]]}}, "notes_on_the_results": {"notes": ["Through its 6 O, Ni shares edges with 2 Ni and 4 Sn, and corners with 6 Fe. Through its 4 O, Fe shares corners with 6 Ni and 6 Sn. Through its 6 O, Sn shares edges with 4 Ni and 2 Sn, and corners with 6 Fe.", "The lowest calculated mixture of competing phases rests on the fitted energy of Ni, with which that metal's compounds are usually off by 0.1 eV for each of its atoms, and seldom by over 0.3. Alloys and other metal-rich compounds of Ni are left out in r²SCAN+U, and one of them might lower the mixture.", "Occupations of the d shells' natural orbitals, out of 1 for each spin, with U = 2.5 eV on Fe and 2.4 eV on Ni: Ni, majority 1.00 × 4, 0.99 and minority 1.00 × 3, 0.15 × 2; Fe, majority 1.00 × 2, 0.99 × 3 and minority 0.99, 0.09, 0.08, 0.06, 0.04.", "The electrons with a U may settle in several states, and this is the lowest that a search found in this cell."]}, "run_times": {"relaxation_and_ground_state": ["The learned potential PET-OMat, first guess at the structure, which DFT may not use (14 atoms): 9 s on 4 vCPUs (AMD EPYC).", "r²SCAN+U single point, 10 runs: from 14 s (28 atoms, 3×3×3 k-mesh, spin-polarised, light settings) to 68 s (14 atoms, 6×6×6 k-mesh, spin-polarised) on 4 vCPUs (AMD EPYC), summing to 5.1 min.", "r²SCAN+U single point, 12 runs (spin-polarised): from 14 s (14 atoms, 5×5×5 k-mesh, light settings) to 46 s (28 atoms, 108 k-points) on 16 vCPUs (AMD EPYC), summing to 4.8 min.", "r²SCAN+U search for the lowest filling of the orbitals, 2 runs (spin-polarised, light settings): 60 s (28 atoms, 8 k-points) and 2.4 min (14 atoms, 16 k-points) on 4 vCPUs (AMD EPYC).", "r²SCAN+U relaxation, 6 runs (spin-polarised): from 25 s (14 atoms, 5×5×5 k-mesh, 3 steps) to 70 s (28 atoms, 36 k-points, 11 steps) on 16 vCPUs (AMD EPYC), summing to 3.9 min.", "r²SCAN+U single point with band energies, 4 runs (28 atoms, spin-polarised): from 14 s (24 k-points, bands at 14 k-points) to 58 s (108 k-points, bands at 73 k-points) on 16 vCPUs (AMD EPYC), summing to 1.9 min.", "r²SCAN+U+SOC single point with band energies (28 atoms, 24 k-points, bands at 14 k-points): 42 s on 16 vCPUs (AMD EPYC).", "Together these used 3.6 vCPU-hours."]}}